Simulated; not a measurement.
{"formula": "CrPt5As", "space_group": "P4/mmm", "property": "relaxed structure and formation energy", "method": {"name": "r²SCAN", "program": "our DFT code", "known_error": "On magnetic metals in our tests, it missed measured formation enthalpies by 0.08 eV per atom and volumes by 2% on average. Its competing phases and elements may have used any of our builds. Put on one zero, their energies agreed within 0.13 meV per atom in nine of ten, but about one magnetic run in fifty ended in another state."}, "notes": ["A learned potential took the relaxation's first steps, and DFT finished it. No distortion of lower symmetry was looked for, except any that an order of spins or orbitals brings, so the crystal may be unstable against one.", "The values with spin–orbit coupling rest on a further run, with no atom moved and the spins started along c. All the others leave it out. In our tests on six compounds, our DFT code and VASP differed by 0.01 eV per atom on average in the coupling's effect on the formation energy.", "The hull is built from a list of measured and predicted phases of these elements, in the same method. Most of those were relaxed by a learned potential and then loosely by DFT, which in a few left the potential's cell as it was.", "In our tests the cohesive energies of 22 transition metals missed by 0.4 eV per atom on average, and a compound carries its elements' errors in proportion.", "The states at the Fermi level are averaged over about 0.1 eV.", "A label such as Pt1 counts that element's sites, in the structure's order.", "Our list of phases has no other structure of this formula, so none was compared.", "r²SCAN puts the magnetic metals Cr, Fe and Co too low in energy beside many of their compounds, so one that has been made can seem unstable, most of all where that element is among its competing phases. In our tests, the formation energies of CoSb, Co₂P, Zr₂Co, HfCo₂, FeGe, FeSi and Cr₃Si lay about 0.1 to 0.2 eV per atom above measured ones, but those of Pt's alloys with Cr or Fe (CrPt₃, FePt, FePt₃ and Fe₃Pt) lay about as far below.", "r²SCAN can give a metal moments that are too large, or that the real one lacks, and can choose the wrong order."], "structure": {"cell": {"a": 3.929, "c": 7.141}, "sites": [["Cr", "1a", 0, 0, 0], ["Pt", "1c", 0.5, 0.5, 0], ["Pt", "4i", 0, 0.5, 0.2764], ["As", "1d", 0.5, 0.5, 0.5]], "relaxed_in": "r²SCAN", "before_relaxation": {"source": "a calculated one from the Alexandria database", "space_group": "P4/mmm", "cell": {"a": 3.956, "c": 7.195}, "sites": [["Cr", "1a", 0, 0, 0], ["Pt", "1c", 0.5, 0.5, 0], ["Pt", "4i", 0, 0.5, 0.274], ["As", "1d", 0.5, 0.5, 0.5]]}}, "values": {"formation_energy_eV_per_atom": -0.311, "energy_above_hull_meV_per_atom": 18, "cohesive_energy_eV_per_atom": 5.28, "band_gap_eV": 0.0, "states_at_fermi_level_per_eV_per_atom": 0.8, "unenhanced_sommerfeld_coefficient_mJ_per_K2_per_mol_of_atoms": 1.89, "density_g_per_cm3": 16.6, "volume_Å3_per_atom": 15.75, "magnetic_order": "ferromagnetic", "kind_of_order_is_decided_in_this_method": true, "net_moment_μB_per_formula_unit": 3.45, "formation_energy_with_spin_orbit_eV_per_atom": -0.279, "band_gap_with_spin_orbit_eV": 0.0, "states_at_fermi_level_with_spin_orbit_per_eV_per_atom": 0.77, "dimensions_of_bonding": 3, "is_polar": false, "nearest_neighbours_Å": {"Pt–As": 2.53, "Cr–Pt": 2.78}, "neighbours": {"Cr": "12 Pt at 2.78 Å [cuboctahedron]", "Pt1": "4 Cr at 2.78 Å and 8 Pt at 2.78 Å [cuboctahedron]", "Pt2": "2 As at 2.53 Å, 7 Pt (6 at 2.78 and 1 at 3.19 Å) and 2 Cr at 2.78 Å", "As": "8 Pt at 2.53 Å [AsPt₈ cube]"}, "shortest_distances_of_other_pairs_Å": {"Cr–Cr": 3.93}, "lowest_mixture_of_other_formulas": [{"formula": "CrPt5", "space_group": "Cmmm", "share_of_atoms": 0.643, "formation_energy_eV_per_atom": -0.239, "structure_is_from": "Alexandria"}, {"formula": "PtAs2", "space_group": "Pa-3", "share_of_atoms": 0.214, "formation_energy_eV_per_atom": -0.592, "structure_is_from": "the Materials Project"}, {"formula": "CrPt3", "space_group": "Pm-3m", "share_of_atoms": 0.143, "formation_energy_eV_per_atom": -0.334, "structure_is_from": "the Materials Project"}], "energy_above_that_mixture_meV_per_atom": 18}, "notes_on_the_results": {"notes": ["The formation energy is relative to antiferromagnetic bcc Cr, fcc Pt and black As (not its usual form)."]}, "run_times": {"relaxation_and_ground_state": ["The learned potential PET-OMat, first guess at the structure, which DFT may not use (7 atoms): 6 s on 4 vCPUs (AMD EPYC).", "Our DFT code, r²SCAN single point, 10 runs (spin-polarised): from 16 s (7 atoms, 96 k-points) to 49 s (14 atoms, 150 k-points, light settings) on 4 vCPUs (Intel Xeon), summing to 5.5 min.", "Our DFT code, r²SCAN single point, 3 runs (spin-polarised): from 16 s (28 atoms, 98 k-points, light settings) to 21 s (14 atoms, 392 k-points) on 16 vCPUs, summing to 56 s.", "Our DFT code, r²SCAN relaxation, 4 runs (spin-polarised): from 14 s (7 atoms, 384 k-points, 5 steps) to 27 s (14 atoms, 200 k-points, 4 steps) on 16 vCPUs, summing to 83 s.", "Our DFT code, r²SCAN single point with band energies (7 atoms, 810 k-points, bands at 205 k-points, spin-polarised): 26 s on 16 vCPUs (Intel Xeon).", "Our DFT code, r²SCAN single point with density of states (7 atoms, 216 k-points, 1,728-point k-mesh for the density of states, spin-polarised): 14 s on 16 vCPUs (Intel Xeon).", "Our DFT code, r²SCAN+SOC single point with density of states (7 atoms, 216 k-points, 1,728-point k-mesh for the density of states): 35 s on 16 vCPUs (Intel Xeon).", "Together these used 80 vCPU-minutes."]}}